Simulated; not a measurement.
{"formula": "RbV2(PO4)3", "space_group": "C2", "property": "electric field gradients and quadrupole couplings", "method": {"name": "r²SCAN+U (U = 1 eV on V)", "program": "dft", "known_error": "In our tests on 74 crystals, none a known magnet or with a U, 83 quadrupole couplings lay typically 10% from the measured ones, but small ones can be far off, and in four salts with nearly degenerate d orbitals Fe's Mössbauer splittings were mostly 1.6 to 3 times too large."}, "notes": ["The gradients are for atoms at rest. Vzz is the tensor's principal value of largest size. A coupling is the size of eQVzz/h, for the isotope's tabulated quadrupole moment Q (Stone, IAEA, INDC(NDS)-0833, 2021). A site's number counts its element's sites in the structure's order.", "The gradients are those of the magnetic state, whose order, uneven filling of the orbitals or slight distortion can give a site a gradient or an asymmetry that the structure's symmetry forbids. Where it makes a site's atoms differ, the largest is given. An NQR line leaves out the hyperfine field of that order, which would split it.", "The remaining notes are on the crystal's structure and ground state.", "r²SCAN+U can choose the wrong magnetic order, or give one to a crystal that really has none.", "A U can give moments to a compound with one d electron that really has none, as it does the metal SrVO₃, and VO₂, whose ions really pair.", "With a U, an order of the d orbitals can distort a crystal far more than it really does."], "caution": "The crystal's structure or ground state is in some doubt; see the notes after the results.", "structure": {"cell": {"a": 14.269, "b": 8.288, "c": 9.157, "beta": 121.45}, "sites": [["Rb", "4c", 0.2449, 0, 0.2501], ["V", "4c", 0.0995, 0.492, 0.2953], ["V", "4c", 0.0986, 0.9896, 0.7954], ["P", "2a", 0, 0.772, 0], ["P", "2b", 0, 0.7127, 0.5], ["P", "4c", 0.1395, 0.353, 0.0002], ["P", "4c", 0.1397, 0.1318, 0.5022], ["O", "4c", 0.049, 0.4525, 0.847], ["O", "4c", 0.0593, 0.0284, 0.3514], ["O", "4c", 0.0609, 0.8798, 0.9378], ["O", "4c", 0.0651, 0.6093, 0.446], ["O", "4c", 0.0858, 0.8114, 0.6558], ["O", "4c", 0.0877, 0.6748, 0.1499], ["O", "4c", 0.1225, 0.1263, 0.6555], ["O", "4c", 0.1267, 0.3504, 0.1563], ["O", "4c", 0.1319, 0.1797, 0.9425], ["O", "4c", 0.1332, 0.308, 0.452], ["O", "4c", 0.2454, 0.5602, 0.4344], ["O", "4c", 0.2482, 0.4326, 0.0478]], "relaxed_in": "r²SCAN+U (U = 1 eV on V)", "starting_structure": "a guess, made by putting other elements into another crystal's structure, and relaxing or resizing it with learned potentials"}, "values": {"sites": {"Rb": {"Vzz_1e21_V_per_m2": -8.24, "asymmetry": 0.06, "isotope": "87Rb", "quadrupole_coupling_size_MHz": 26.6, "highest_NQR_line_MHz": 13.3}, "V1": {"Vzz_1e21_V_per_m2": 6.91, "asymmetry": 0.38, "Vzz_axis": "at 18° to its shortest bond (to O)", "isotope": "51V", "quadrupole_coupling_size_MHz": 8.68, "highest_NQR_line_MHz": 1.83}, "V2": {"Vzz_1e21_V_per_m2": 8.35, "asymmetry": 0.3, "Vzz_axis": "at 15° to its shortest bond (to O)", "isotope": "51V", "quadrupole_coupling_size_MHz": 10.5, "highest_NQR_line_MHz": 2.23}, "P1": {"Vzz_1e21_V_per_m2": -2.16, "asymmetry": 0.71}, "P2": {"Vzz_1e21_V_per_m2": -1.12, "asymmetry": 0.45}, "P3": {"Vzz_1e21_V_per_m2": 1.72, "asymmetry": 0.73}, "P4": {"Vzz_1e21_V_per_m2": 1.94, "asymmetry": 0.22}, "O1": {"Vzz_1e21_V_per_m2": 9.46, "asymmetry": 0.15, "isotope": "17O", "quadrupole_coupling_size_MHz": 5.86, "highest_NQR_line_MHz": 1.75}, "O2": {"Vzz_1e21_V_per_m2": 9.79, "asymmetry": 0.33, "isotope": "17O", "quadrupole_coupling_size_MHz": 6.06, "highest_NQR_line_MHz": 1.78}, "O3": {"Vzz_1e21_V_per_m2": 10.1, "asymmetry": 0.1, "isotope": "17O", "quadrupole_coupling_size_MHz": 6.25, "highest_NQR_line_MHz": 1.87}, "O4": {"Vzz_1e21_V_per_m2": 10.4, "asymmetry": 0.13, "isotope": "17O", "quadrupole_coupling_size_MHz": 6.45, "highest_NQR_line_MHz": 1.93}, "O5": {"Vzz_1e21_V_per_m2": 9.55, "asymmetry": 0.1, "isotope": "17O", "quadrupole_coupling_size_MHz": 5.91, "highest_NQR_line_MHz": 1.77}, "O6": {"Vzz_1e21_V_per_m2": 9.8, "asymmetry": 0.28, "isotope": "17O", "quadrupole_coupling_size_MHz": 6.07, "highest_NQR_line_MHz": 1.79}, "O7": {"Vzz_1e21_V_per_m2": 9.64, "asymmetry": 0.09, "isotope": "17O", "quadrupole_coupling_size_MHz": 5.97, "highest_NQR_line_MHz": 1.79}, "O8": {"Vzz_1e21_V_per_m2": 9.5, "asymmetry": 0.11, "isotope": "17O", "quadrupole_coupling_size_MHz": 5.88, "highest_NQR_line_MHz": 1.76}, "O9": {"Vzz_1e21_V_per_m2": 10.4, "asymmetry": 0.1, "isotope": "17O", "quadrupole_coupling_size_MHz": 6.46, "highest_NQR_line_MHz": 1.93}, "O10": {"Vzz_1e21_V_per_m2": 10.5, "asymmetry": 0.24, "isotope": "17O", "quadrupole_coupling_size_MHz": 6.5, "highest_NQR_line_MHz": 1.93}, "O11": {"Vzz_1e21_V_per_m2": 9.98, "asymmetry": 0.07, "isotope": "17O", "quadrupole_coupling_size_MHz": 6.18, "highest_NQR_line_MHz": 1.85}, "O12": {"Vzz_1e21_V_per_m2": 10.3, "asymmetry": 0.23, "isotope": "17O", "quadrupole_coupling_size_MHz": 6.38, "highest_NQR_line_MHz": 1.89}}}, "ground_state": {"method": "r²SCAN+U", "program": "dft", "energy_above_hull_meV_per_atom": 7, "magnetic_order": "ferromagnetic"}, "notes_on_the_results": {"notes": ["By Löwdin's projections, V1's d orbitals hold 3.03 electrons, and dxy + dx²−y² − (dxz + dyz)/2 − dz² is +0.58, with z along the axis of Vzz; V2's d orbitals hold 3.03 electrons, and dxy + dx²−y² − (dxz + dyz)/2 − dz² is +0.61, with z along the axis of Vzz. These counts move charge from anions to cations, so they compare only between sites with like neighbours, and to about 0.03 electron. A positive imbalance makes Vzz more positive, but uneven p orbitals, which aren't counted, often outweigh it.", "The remaining notes are on the crystal's structure and ground state.", "The crystal's relaxation began in space group R-3c with 36 atoms in the primitive cell, and didn't keep that symmetry.", "The electrons with a U may settle in several states, and this is the lowest that a search found in this cell."]}, "run_times": {"this_property": ["r²SCAN+U single point with electric field gradients (36 atoms, 96 k-points, spin-polarised): 2.1 min on 16 vCPUs (Intel Xeon).", "r²SCAN+U single point (36 atoms, 96 k-points, spin-polarised): 3.5 min on 16 vCPUs (Intel Xeon).", "Together these used 90 vCPU-minutes."]}}